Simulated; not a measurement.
{"formula": "Na2SrUS4", "space_group": "I-4m2", "property": "electric field gradients and quadrupole couplings", "method": {"name": "r²SCAN", "program": "dft", "known_error": "In our tests on 74 crystals, none a known magnet or with a U, 83 quadrupole couplings lay typically 10% from the measured ones, but small ones can be far off, and in four salts with nearly degenerate d orbitals Fe's Mössbauer splittings were mostly 1.6 to 3 times too large."}, "notes": ["The gradients are for atoms at rest. Vzz is the tensor's principal value of largest size. A coupling is the size of eQVzz/h, for the isotope's tabulated quadrupole moment Q (Stone, IAEA, INDC(NDS)-0833, 2021). A site's number counts its element's sites in the structure's order.", "Spin–orbit coupling is left out, which can move the gradients at and beside U. In our tests it moved some heavy elements' by next to nothing, and Bi's in Bi₂Se₃ by over half.", "The remaining notes are on the crystal's structure and ground state.", "A partly filled 5f shell has several states in r²SCAN, and a calculation can end in one that is up to 0.1 eV per atom above the lowest, with another gap and another ranking of the magnetic orders.", "The ground state's moments on uranium are the spins alone, without the orbital moments that spin–orbit coupling brings. The real moments on uranium, and their order, may be quite different, or they may vanish.", "r²SCAN puts the filled 5f levels of uranium too high and the empty ones too low, so the real gap may be much wider than r²SCAN's.", "With spin–orbit coupling a gap in r²SCAN is usually too narrow, so it needn't be nearer the real one than the gap without.", "r²SCAN can choose the wrong magnetic order, or give one to a crystal that really has none."], "caution": "The crystal's structure or ground state is in some doubt; see the notes after the results.", "values": {"sites": {"Na1": {"Vzz_1e21_V_per_m2": 0.37, "asymmetry": 0.05, "Vzz_axis": "along c (towards a neighbouring S)", "isotope": "23Na", "quadrupole_coupling_size_MHz": 0.928, "highest_NQR_line_MHz": 0.464}, "Na2": {"Vzz_1e21_V_per_m2": 1.42, "asymmetry": 0.02, "Vzz_axis": "along c", "isotope": "23Na", "quadrupole_coupling_size_MHz": 3.57, "highest_NQR_line_MHz": 1.79}, "Sr": {"Vzz_1e21_V_per_m2": 1.23, "asymmetry": 0.09, "isotope": "87Sr", "quadrupole_coupling_size_MHz": 9.1, "highest_NQR_line_MHz": 1.52}, "U": {"Vzz_1e21_V_per_m2": null}, "S1": {"Vzz_1e21_V_per_m2": 1.58, "asymmetry": 0.61, "isotope": "33S", "quadrupole_coupling_size_MHz": 2.66, "highest_NQR_line_MHz": 1.41}, "S2": {"Vzz_1e21_V_per_m2": -0.76, "asymmetry": 0.4, "isotope": "33S", "quadrupole_coupling_size_MHz": 1.27, "highest_NQR_line_MHz": 0.653}}}, "structure": {"cell": {"a": 5.705, "c": 12.072}, "sites": [["Na", "2a", 0, 0, 0], ["Na", "2c", 0, 0.5, 0.25], ["Sr", "2b", 0, 0, 0.5], ["U", "2d", 0, 0.5, 0.75], ["S", "4e", 0, 0, 0.252], ["S", "4f", 0, 0.5, 0.5323]], "relaxed_in": "r²SCAN", "starting_structure": "a calculated one from the Alexandria database"}, "ground_state": {"method": "r²SCAN", "program": "dft", "energy_above_hull_meV_per_atom": 48, "magnetic_order": "ferromagnetic", "kind_of_order_is_decided_in_this_method": false}, "notes_on_the_results": {"notes": ["In 10²¹ V/m², Vzz comes out as −16.9 (asymmetry 0.18) at U. That isn't given as a value, since the f shell may be partly filled, and this calculation can't be relied on for which of its orbitals are filled.", "The gradients are those of the magnetic state, whose order, uneven filling of the orbitals or slight distortion can give a site a gradient or an asymmetry that the structure's symmetry forbids. Where it makes a site's atoms differ, the largest is given. Vzz runs from +1.44 to +1.58 at S1 and from −0.76 to −0.70 at S2. An NQR line leaves out the hyperfine field of that order, which would split it.", "The remaining notes are on the crystal's structure and ground state.", "The magnetic order is undecided, since an order that lay near or below parallel spins in rougher runs has no final run on this structure."]}, "run_times": {"this_property": ["r²SCAN single point with electric field gradients (16 atoms, 98 k-points, spin-polarised): 2.0 min on 16 vCPUs (Intel Xeon)."]}}